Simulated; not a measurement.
{"formula": "BaBiO(AsO4)", "space_group": "P-1", "property": "quasiparticle band gap", "method": {"name": "G₀W₀ from r²SCAN, without phonons or spin–orbit coupling, but for the values that name the coupling", "program": "dft", "known_error": "In our tests on nine simple compounds of Tl, Pb or Bi, G₀W₀ from r²SCAN was 0.3 eV too wide on average with spin–orbit coupling."}, "notes": ["For the gap with spin–orbit coupling, each band edge is moved as the coupling moves it in r²SCAN.", "Excitons absorb light below this gap: by some tens of meV in a covalent semiconductor, by up to several tenths of an eV in an oxide, and by 1 to 4 eV where molecular ions or separate groups, such as NO₂⁻ or VO₄³⁻, hold them.", "The DFT code gives the quasiparticle levels, and our own scripts extrapolate them in plane waves and k-points and interpolate them onto a denser mesh of k-points.", "Coordinates of k are in the reciprocal axes of the conventional cell."], "caution": "Some of these results are doubtful; see the notes after them.", "structure": {"cell": {"a": 6.257, "b": 7.193, "c": 7.257, "alpha": 106.93, "beta": 103.16, "gamma": 108.85}, "sites": [["Ba", "2i", 0.1871, 0.3371, 0.1311], ["Bi", "2i", 0.3872, 0.9521, 0.7444], ["As", "2i", 0.1777, 0.3537, 0.6523], ["O", "2i", 0.0229, 0.6374, 0.2312], ["O", "2i", 0.0423, 0.178, 0.4032], ["O", "2i", 0.2746, 0.9672, 0.9954], ["O", "2i", 0.3414, 0.5939, 0.6507], ["O", "2i", 0.3867, 0.294, 0.7913]], "relaxed_in": "r²SCAN", "starting_structure": "a guess, made by putting other elements into another crystal's structure, and relaxing or resizing it with learned potentials"}, "values": {"band_gap_eV": 5.65, "gap_type": "direct, or nearly so", "valence_top_at": "zone-boundary point k = (0.5, −0.5, 0)", "conduction_bottom_at": "zone-boundary point k = (0.5, −0.5, 0)", "least_direct_gap_eV": 5.65, "numerical_error_eV": 0.09, "quasiparticle_weight_at_valence_top": 0.79, "quasiparticle_weight_at_conduction_bottom": 0.83, "gap_between_the_same_states_in_r²SCAN_eV": 4.0, "gap_between_the_same_states_with_bare_exchange_eV": 11.5, "band_gap_with_spin_orbit_eV": 5.32, "least_direct_gap_with_spin_orbit_eV": 5.32}, "ground_state": {"method": "r²SCAN", "program": "dft", "energy_above_hull_meV_per_atom": 2, "band_gap_eV": 4.0, "band_gap_with_spin_orbit_eV": 3.68, "magnetic_order": "none"}, "notes_on_the_results": {"notes": ["Other k-points, in another valley or along a flat band, lie so near an edge in energy that whether the gap is direct is too close to tell. Taken at face value, the valence band is 0.04 eV lower at a point near k = (−0.29, 0.5, 0.09) than at the zone-boundary point k = (0.5, −0.5, 0).", "On 27 k-points, with the screening and the empty bands cut off at 100 eV, G₀W₀'s gap is an unconverged 5.33 eV. Extrapolating the mesh, from 12 and 27 points, changes that by 0.00 eV. Extrapolating the basis, by runs with harder PAW files and cutoffs of up to 260 eV on a coarser mesh, and by a remainder that is fitted to higher cutoffs in small cells, changes it by +0.32 eV. An edge lies between the mesh's points, where the correction is interpolated. The numerical error is about ±0.09 eV, mostly from the basis."]}, "run_times": {"this_property": ["G₀W₀@r²SCAN quasiparticle energies with their ground state, 3 runs (16 atoms): from 21 s (12 k-points, 698 bands, 100 eV screening cutoff) to 53 s (2 k-points, 2,709 bands, 260 eV screening cutoff) on 16 vCPUs, summing to 1.7 min.", "G₀W₀@r²SCAN quasiparticle energies with their ground state, 3 runs (16 atoms, 2 k-points): from 21 s (698 bands, 100 eV screening cutoff) to 93 s (1,408 bands, 165 eV screening cutoff) on 4 vCPUs (Intel Xeon), summing to 2.7 min.", "r²SCAN single point with band energies (16 atoms, 36 k-points, bands at 17 k-points): 24 s on 4 vCPUs (Intel Xeon).", "r²SCAN+SOC single point with band energies (16 atoms, 36 k-points, with a search for the band edges over many further k-points): 18 s on 16 vCPUs (AMD EPYC).", "Together these used 44 vCPU-minutes."]}}